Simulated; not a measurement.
{"step": "AlH3F* + WOF3* → WHOF3* + AlH2F*", "face": "W(110)", "about": "Part of a network of reactions for the thermal atomic layer deposition of W on itself. The slab was cut from the crystal at rev-vdW-DF2's lattice (a = 3.172 Å), and is 6.7 Å thick, with its lowest 50% of atoms held. In rev-vdW-DF2's tests of this slab with Cl, CO and an adatom, a finer k-mesh than the energies' moved an energy of adsorption by up to 0.04 eV (2.1%), a wider cell (where the site was the same) by 0.010 eV (0.5%), and more held layers by 0.02 eV (0.8%), where the percentages are of those energies' mean size.", "method": "Plane-wave PAW DFT in our DFT code. rev-vdW-DF2 made the structures and vibrations, from starts that learned potentials proposed, and r²SCAN+rVV10, optB88-vdW and RPBE are single points on those structures. optB88-vdW is close kin to rev-vdW-DF2, so their agreement shows little, and RPBE has no dispersion, so it binds large fragments too weakly. A star marks what is adsorbed. Each fragment is alone in its cell on a clean face, where a film that grows is crowded and rough. Energies are electronic, with no zero-point energy unless they say so. The slab is W64, with its lowest 32 atoms held, in a cell of 1.14 nm² by 22.5 Å, with a dipole correction. Its k-mesh is 3×3 for structures and 3×3 for energies, which are extrapolated from a Gaussian smearing of 0.2 eV. Each energy had a search for lower electronic states. rev-vdW-DF2's also tested for a magnet, and the other methods have spin only where it found one. Wavenumbers are with the slab held still, so by the reduced mass the stretch of a bond to one of its atoms is too low, by up to about half where that atom is much the lighter. Reactants and products are each at their lowest found, and apart, from runs that aren't among those timed here. Atoms count as bonded within 1.22 times the sum of their covalent radii plus 0.1 Å, and hollows of different stacking aren't told apart.", "search": "The learned potential PET-MAD began 18 scans and 40 guesses with the bonds half made, and refined the lowest, which it also tried at 24 other places. Another learned potential climbed from 32 copies of the lowest tops. DFT tried 2 of the lowest paths, and a lower one may exist. Moves between sites and conformers are taken to be faster than the step. One calculator jumped between all these structures, which is the likely cause of any warning on its trajectory's energy.", "known_errors": ["Against 15 barriers of small molecules on Ru, Rh, Ir and NiAl, derived from measurements (three are those of functionals that match molecular beams, one of them RPBE), the mean absolute error was 0.41 eV (46% of the mean size) in rev-vdW-DF2, 0.50 (55%) in r²SCAN+rVV10, 0.35 (39%) in optB88-vdW and 0.16 (18%) in RPBE. On average rev-vdW-DF2 put the 7 from the gas 0.56 eV (77%) too low, the 5 splittings on the surface 0.29 eV (31%) too low and the 3 recombinations 0.28 eV (22%) too high. In rev-vdW-DF2, 29 differences between them of over 0.2 eV (0.87 on average) were 58% off, and 86% had the right sign. So rev-vdW-DF2 missed our pass mark (0.2 eV and 25%, with differences under 50% off and 85% right in sign). RPBE met it. Trends between faces are barely tested. No measured case had a halogen, a precursor or a large ligand, or was on Mo or a silicide.", "In all 26 whole reactions that were checked against tabulated enthalpies (of metal halides, carbonyls and RuO₄), all four methods put the way from the gaseous precursor to the film too far uphill, by a mean 1.6 to 1.9 eV a molecule (47% to 57% of the mean size). Their spread doesn't show this error, and how it's shared among the steps is unknown.", "A random 162 steps were searched again on PET-MAD alone, about three times as hard and from another seed. In rev-vdW-DF2 its top was over 0.1 eV lower (about 14% of a typical barrier) in 24, and that much higher in 11. Only 10 of the lower ones were converged saddles that lead to the products, and those were at most 0.5 eV lower.", "As a test of the program alone, VASP made r²SCAN+rVV10 single points on the same structures for 1099 steps of smaller fragments without spin. Its barriers differed from our DFT code's by a mean 0.004 eV (0.6% of their mean size), and by at most 0.03."], "outcome": "The top is a saddle that was converged on DFT's forces, with a negative curvature along its mode. DFT relaxations from its two sides gave the structures before and after it. Those could stop at 0.05 eV/Å, so either may be a shelf and no true minimum. It's the highest point of a path of several stages, not all of which DFT followed.", "top_above_the_reactants_eV": {"rev-vdW-DF2": 1.31, "r²SCAN+rVV10": 1.35, "optB88-vdW": 1.37, "RPBE": 1.48, "range": "0.17 eV, 12% of their mean size (0.06 eV without RPBE)"}, "reaction_energy_eV": {"rev-vdW-DF2": 0.73, "r²SCAN+rVV10": 0.74, "optB88-vdW": 0.78, "RPBE": 0.78, "range": "0.05 eV, 7% of their mean size (0.05 eV without RPBE)", "signs": "agree"}, "rates": {"about": "By transition-state theory, at kT/h over the highest in free energy of the top and the two sides, with no tunnelling, diffusion or count of equivalent paths. Where two fragments meet, a constant is per site, and is to be multiplied by both coverages. The adsorbate's atoms vibrate harmonically on a rigid slab, with imaginary modes and those under 50 cm⁻¹ raised to that, which understates the entropy of what is loosely bound.", "°C": [200, 300, 400], "forward": {"rev-vdW-DF2_zero_point_change_to_the_top_eV": -0.04, "rev-vdW-DF2_prefactor_over_the_top_at_300_°C_per_s": "1.2e+13", "log10_rate_constant_per_s": {"rev-vdW-DF2": [-0.5, 1.9, 3.6], "r²SCAN+rVV10": [-0.9, 1.5, 3.3], "optB88-vdW": [-1.2, 1.3, 3.1], "RPBE": [-2.3, 0.4, 2.3], "range": [1.8, 1.5, 1.3], "range_without_RPBE": [0.7, 0.6, 0.5]}}, "backward": {"rev-vdW-DF2_zero_point_change_to_the_top_eV": -0.03, "rev-vdW-DF2_prefactor_over_the_top_at_300_°C_per_s": "4.1e+12", "log10_rate_constant_per_s": {"rev-vdW-DF2": [6.8, 7.8, 8.6], "r²SCAN+rVV10": [6.4, 7.5, 8.3], "optB88-vdW": [6.6, 7.7, 8.4], "RPBE": [5.5, 6.8, 7.6], "range": [1.3, 1.0, 1.0], "range_without_RPBE": [0.4, 0.3, 0.3]}}}, "in_rev-vdW-DF2": {"apart": {"AlH3F*": "Al to 3 W; H to 1 W (×3)", "WOF3*": "W to 4 W; F to 1 W (×2); O to 1 W", "AlH2F*": "Al to 3 W; H to 1 W (×2)", "WHOF3*": "W to 4 W; F to 1 W; H to 1 W; O to 3 W"}, "along_the_path": {"before": {"eV_against_the_top_on_the_structures_mesh": -0.26, "parting_Al1–H4_Å": 2.14, "forming_H4–W6_Å": 1.95, "bonded": "Al to 3 W; H to 1 W (×3); W to 4 W; F to 1 W; O to 3 W"}, "top": {"eV_against_the_top_on_the_structures_mesh": 0.0, "parting_Al1–H4_Å": 2.91, "forming_H4–W6_Å": 1.93, "bonded": "Al to 3 W; H to 1 W (×3); W to 4 W; F to 1 W; O to 3 W"}, "after": {"eV_against_the_top_on_the_structures_mesh": -0.02, "parting_Al1–H4_Å": 3.15, "forming_H4–W6_Å": 2.01, "bonded": "Al to 3 W; H to 1 W (×2); H to 2 W; W to 4 W; F to 1 W; O to 3 W"}}, "at_the_top": {"bonds_to_the_slab_Å": {"Al1–W(s)": [2.66, 2.71, 2.74], "H3–W(s)": [1.82], "H4–W(s)": [1.88], "H5–W(s)": [1.83], "W6–W(s)": [2.68, 2.8, 2.87, 3.34], "F9–W(s)": [2.25], "O10–W(s)": [2.11, 2.12, 2.22]}, "own_bonds_Å": {"Al1–F2": 1.66, "Al1–H3": 1.85, "Al1–H5": 1.8, "H4–W6": 1.93, "W6–F7": 1.91, "W6–F8": 1.9, "W6–F9": 1.98, "W6–O10": 2.06}, "bader_charge_e": -1.66, "bader_charges_e": {"Al1": 1.93, "F2": -0.86, "W6": 1.89, "F7": -0.62, "F8": -0.61, "F9": -0.69, "O10": -1.12}, "work_function_eV": {"clean": 5.02, "with_it": 5.93}, "d_band_centre_of_the_bonded_atoms_when_clean_eV": 0.0, "largest_move_of_a_slab_atom_Å": 0.11, "wavenumbers_cm-1": "488i 58 78 80 94 99 125 125 161 172 186 204 210 244 295 313 421 437 477 482 506 587 602 817 882 1026 1100 1533 1537 1560", "structure_Å": "Al1 0.00 0.00 2.16; F2 0.38 0.08 3.77; H3 -1.58 0.94 1.91; H4 2.60 1.15 1.55; H5 -0.40 -1.73 1.88; W6 3.65 -0.34 2.20; F7 4.61 -1.51 3.36; F8 4.00 1.13 3.35; F9 2.30 -1.80 2.32; O10 5.47 0.15 1.37; W(s) 1.45 1.01 0.07; W(s) -0.41 -1.65 0.05; W(s) -1.34 1.00 0.10; W(s) 2.34 -1.63 0.08; W(s) 5.12 -1.62 0.09; W(s) 4.15 1.07 -0.02; W(s) 6.92 0.95 0.07"}}, "run_times": ["a search for a fragment's poses with the learned potential PET-MAD (69 atoms): 139 s on 16 vCPUs (AMD EPYC).", "a search for a step's saddles with the learned potential PET-MAD (74 atoms): 2,083 s on 16 vCPUs (Intel Xeon).", "rev-vdW-DF2 search for a saddle and its ends in our DFT code, with the learned potential PET-MAD choosing the steps (74 atoms): 1,660 s on 16 vCPUs (Intel Xeon).", "rev-vdW-DF2 relaxation of a slab in our DFT code (64 atoms): 78 s on 16 vCPUs (Intel Xeon).", "rev-vdW-DF2 single point on a slab in our DFT code, with a search for lower electronic states, 3 runs (64 to 74 atoms): 35 to 354 s each on 16 vCPUs (AMD EPYC).", "r²SCAN+rVV10 single point on a slab in our DFT code, with a search for lower electronic states, 2 runs (64 to 74 atoms): 196 to 259 s each on 16 vCPUs (Intel Xeon).", "optB88-vdW single point on a slab in our DFT code, with a search for lower electronic states, 2 runs (64 to 74 atoms): 75 to 97 s each on 16 vCPUs (AMD EPYC, Intel Xeon).", "RPBE single point on a slab in our DFT code, with a search for lower electronic states, 2 runs (64 to 74 atoms): 36 to 84 s each on 16 vCPUs (AMD EPYC, Intel Xeon).", "searches for saddles and their ends with a learned potential, and not DFT (74 atoms): 7 s on one shared H100.", "rev-vdW-DF2 force constants of an adsorbate by finite differences in our DFT code, 2 runs (74 atoms): 612 to 660 s each on 16 vCPUs (AMD EPYC)."]}